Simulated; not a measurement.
{"material": "Er₂Pt on GaAs(001)", "family": "metallic compounds on III–V and II–VI semiconductors", "design": {"semiconductor": "GaAs", "face": "(001)", "contact": "Er2Pt"}, "name": "Er₂Pt on GaAs(001)", "semiconductor": "GaAs", "semiconductor_face": "(001)", "contact": "Er2Pt", "contact_structure": "relaxed from COD 1524412", "contact_space_group": "Pnma", "spin": "none, so any magnetic order is left out", "terminating_element": null, "segregated_element": null, "method": "Periodic cells of alternating semiconductor and contact, each with two interfaces and its own orientation of the contact, which takes the strain. The learned potential PET-MAD chose each cell's endings and arrangement. Our DFT code then relaxed all but the semiconductor's middle in r²SCAN (PAW, 480 eV). A barrier joins r²SCAN's Fermi level to the bulk's HSE06 band edges through the electrostatic potential in that middle, with spin–orbit coupling in the valence edge. It and the interface energy are means of the cell's two interfaces. The interface energy is against the bulk semiconductor and the strained contact, whose strain energy is the learned potential's, at the chemical potentials given, which are in the middle of any range that is left free, and against the pure element for any added atoms. That with no reservoir has each cell at the potentials that favour it least, of those that the two crystals allow. A relaxation has settled once its forces are under 0.12 eV/Å and the next step promises under 0.03 eV, or once they are under 0.35 eV/Å and two steps have gained under 0.03 eV.", "check_against_measurements": {"summary": "This method failed its comparison with measurements on such contacts. Against 47 published barriers of cleanly laid contacts on III–V crystals, nearly all pure metals and two on an antimony-covered face, it was 0.30 eV off (root mean square), and 0.19 eV too low on average. The difference between two contacts on one crystal was 0.22 eV off, which is worse than the 0.17 eV of predicting none, though the difference between two semiconductors under one metal did beat that. These compounds, the ordered alloys and interface energies are unchecked. So these values are this method's, and aren't known to be a real contact's.", "properties": {}}, "known_limit": "Where our DFT code holds a lanthanide's 4f shell in the core, it uses pslibrary's PAW files with an added f projector. That projector was set by agreement with VASP, so a repeat in VASP isn't wholly independent.", "notes": ["arsenic's chemical potential is against its layers as r²SCAN relaxed them, which lie much further apart than in grey arsenic", "the 4f electrons of Er are held in the core, as for a trivalent atom", "every interface is clean and at 0 K; the search lets the outer 3 to 4 Å of each crystal mix, which for a reactive metal can take up most or all of the contact, as that may be only 11 Å thick", "the search is short and can miss the lowest arrangement, and the barriers have no image lowering or band bending", "the k-mesh is shifted to leave out the zone's centre, so states at a band's very edge aren't sampled; a negative barrier means that the Fermi level lies in the band, and its size is rough", "VASP supplied the band edges' small steps from the k-mesh to the true extrema, and the spin–orbit shift", "the learned potential was given Y in place of Er"], "caution": "Some of these results are doubtful; see the notes after them.", "electron_barrier_eV": 0.33, "hole_barrier_eV": 0.89, "hse06_band_gap_eV": 1.23, "interface_energy_J_per_m2": -1.03, "interface_energy_with_no_reservoir_J_per_m2": -0.37, "values_are": "means over the cells", "cells_without_a_result": 0, "barrier_standard_error_eV": 0.11, "barrier_standard_error_is": "from the difference between a cell's two interfaces", "chemical_potentials_against_the_elements_eV": {"Ga": -0.45, "As": -0.45, "Er": -0.82, "Pt": -1.63}, "cells": [{"contact_face": "(100)", "contact_strains_percent": [3.5, -4.9], "area_angstrom2": 80.4, "formula": "As48Er31Ga40Pt12", "electron_barrier_eV": 0.45, "hole_barrier_eV": 0.78, "interface_energy_J_per_m2": -1.07, "rough_electron_barriers_at_the_semiconductors_upper_and_lower_faces_from_the_field_in_its_middle_eV": [0.64, 0.25], "k_mesh": [4, 4, 1], "largest_force_eV_per_angstrom": 0.076, "relaxation_settled": true, "thickest_mixed_layer_angstrom": 4.0, "contact_atoms": 43, "contact_atoms_over_3.6_angstrom_from_the_semiconductors": 10, "structure_from_the_learned_potential": {"lattice_angstrom": [[4.01, 8.019, 0.0], [-8.019, 4.01, 0.0], [0.016, -0.979, 38.173]], "species": ["Pt", "Pt", "Pt", "Pt", "Er", "Er", "As", "As", "Er", "As", "Er", "Er", "Er", "Er", "As", "As", "As", "Ga", "Er", "Ga", "Ga", "Ga", "Ga", "As", "As", "As", "As", "As", "Ga", "Ga", "Ga", "Ga", "Ga", "As", "As", "As", "As", "As", "Ga", "Ga", "Ga", "Ga", "Ga", "As", "As", "As", "As", "As", "Ga", "Ga", "Ga", "Ga", "Ga", "As", "As", "As", "As", "As", "Ga", "Ga", "Ga", "Ga", "Ga", "As", "As", "As", "As", "As", "Ga", "Ga", "Ga", "Ga", "Ga", "As", "As", "As", "As", "As", "Ga", "Ga", "Ga", "Ga", "Ga", "As", "As", "As", "As", "As", "Ga", "Ga", "Ga", "Ga", "Er", "As", "As", "As", "As", "Er", "Er", "Er", "Er", "As", "Er", "Ga", "As", "Er", "As", "Pt", "Pt", "Pt", "Pt", "Er", "Er", "Er", "Er", "Er", "Er", "Er", "Er", "Pt", "Pt", "Pt", "Pt", "Er", "Er", "Er", "Er", "Er", "Er", "Er", "Er"], "cartesian_positions_angstrom": [[-2.464, 7.106, -15.917], [-6.267, 4.565, -15.632], [1.718, 5.451, -15.562], [-2.163, 2.559, -15.416], [-3.66, 4.902, -14.55], [0.514, 2.87, -14.478], [-4.652, 7.651, -14.477], [-0.322, 9.993, -13.95], [2.37, 8.117, -13.281], [0.332, 5.758, -13.229], [-1.965, 7.722, -12.874], [-5.956, 3.806, -12.374], [-1.596, 4.043, -11.803], [-5.636, 7.933, -11.881], [-3.979, 10.103, -11.697], [0.199, 1.88, -11.659], [-3.845, 5.757, -11.543], [0.098, 9.403, -11.473], [0.925, 6.628, -10.474], [-1.973, 9.908, -10.062], [-1.872, 6.07, -9.866], [-1.976, 1.77, -9.963], [-6.013, 5.864, -9.784], [1.96, 4.131, -8.793], [-1.987, 3.915, -8.588], [-6.02, 3.85, -8.5], [-2.069, 8.047, -8.474], [2.094, 7.948, -8.378], [0.033, 3.996, -7.187], [-4.141, 8.036, -7.15], [-3.984, 3.978, -7.112], [0.005, 8.055, -7.049], [-7.975, 4.02, -6.98], [-4.014, 2.019, -5.654], [-4.026, 6.015, -5.731], [-4.019, 9.994, -5.668], [0.026, 2.048, -5.675], [0.002, 5.994, -5.715], [2.005, 6.015, -4.253], [-2.005, 2.005, -4.253], [-2.005, 6.015, -4.253], [-2.005, 10.024, -4.253], [-6.015, 6.015, -4.253], [2.005, 8.019, -2.835], [-2.005, 4.01, -2.835], [-2.005, 8.019, -2.835], [-6.015, 4.01, -2.835], [2.005, 4.01, -2.835], [-4.01, 8.019, -1.418], [4.01, 8.019, -1.418], [0.0, 4.01, -1.418], [0.0, 8.019, -1.418], [-4.01, 4.01, -1.418], [-4.01, 10.024, 0.0], [0.0, 2.005, 0.0], [0.0, 6.015, 0.0], [-4.01, 2.005, 0.0], [-4.01, 6.015, 0.0], [-2.005, 6.015, 1.418], [-2.005, 10.024, 1.418], [-6.015, 6.015, 1.418], [2.005, 6.015, 1.418], [-2.005, 2.005, 1.418], [-2.005, 8.019, 2.835], [-6.015, 4.01, 2.835], [2.005, 4.01, 2.835], [2.005, 8.019, 2.835], [-2.005, 4.01, 2.835], [0.0, 4.01, 4.253], [0.0, 8.019, 4.253], [-4.01, 4.01, 4.253], [-4.01, 8.019, 4.253], [0.0, 0.0, 4.253], [0.061, 5.998, 5.657], [-4.048, 2.008, 5.657], [-4.038, 5.999, 5.683], [-4.01, 10.05, 5.682], [0.014, 2.005, 5.698], [-1.967, 5.985, 6.988], [-2.04, 1.986, 7.038], [-2.029, 9.985, 7.115], [2.046, 6.112, 7.139], [-6.02, 5.994, 7.183], [-1.94, 7.917, 8.409], [-2.128, 4.003, 8.456], [-5.927, 8.088, 8.561], [1.794, 8.127, 8.571], [-5.989, 3.931, 8.681], [-0.066, 4.027, 9.719], [-3.846, 7.238, 9.772], [-0.16, 0.301, 9.821], [-3.944, 4.428, 10.16], [-0.319, 8.491, 10.641], [0.468, 2.188, 11.295], [-0.313, 5.828, 11.399], [-3.002, 8.753, 11.67], [2.571, 7.331, 11.866], [2.133, 4.382, 12.022], [-6.182, 3.882, 12.391], [-2.831, 5.944, 12.487], [-1.872, 2.146, 12.848], [-0.517, 9.796, 13.888], [0.416, 6.929, 14.086], [3.408, 7.706, 14.18], [-4.988, 6.216, 14.319], [-3.334, 8.865, 14.473], [-1.001, 4.314, 14.54], [1.893, 4.706, 15.301], [-6.431, 3.247, 15.567], [-2.186, 6.578, 15.656], [-2.367, 1.115, 15.643], [0.469, 1.996, 15.675], [-3.587, 3.896, 15.859], [2.87, 6.82, 16.94], [-0.983, 8.804, 16.996], [-0.281, 5.072, 17.299], [-4.605, 7.122, 17.28], [-1.937, 1.852, 18.359], [-6.203, 3.856, 18.336], [0.689, 7.362, 19.223], [-3.211, 9.419, 19.473], [0.801, 2.516, 18.695], [-3.426, 4.224, 18.919], [2.049, 4.948, 19.895], [-2.104, 6.816, 19.589], [3.417, 7.987, 20.994], [-0.416, 10.091, 20.703], [-1.019, 3.772, 21.16], [-5.188, 5.815, 20.954], [0.252, 6.876, 22.222], [-3.347, 8.971, 22.52]]}, "structure_relaxed_in_r2scan": {"lattice_angstrom": [[4.01, 8.019, 0.0], [-8.019, 4.01, 0.0], [0.01, -1.017, 37.755]], "species": ["Pt", "Pt", "Pt", "Pt", "Er", "Er", "As", "As", "Er", "As", "Er", "Er", "Er", "Er", "As", "As", "As", "Ga", "Er", "Ga", "Ga", "Ga", "Ga", "As", "As", "As", "As", "As", "Ga", "Ga", "Ga", "Ga", "Ga", "As", "As", "As", "As", "As", "Ga", "Ga", "Ga", "Ga", "Ga", "As", "As", "As", "As", "As", "Ga", "Ga", "Ga", "Ga", "Ga", "As", "As", "As", "As", "As", "Ga", "Ga", "Ga", "Ga", "Ga", "As", "As", "As", "As", "As", "Ga", "Ga", "Ga", "Ga", "Ga", "As", "As", "As", "As", "As", "Ga", "Ga", "Ga", "Ga", "Ga", "As", "As", "As", "As", "As", "Ga", "Ga", "Ga", "Ga", "Er", "As", "As", "As", "As", "Er", "Er", "Er", "Er", "As", "Er", "Ga", "As", "Er", "As", "Pt", "Pt", "Pt", "Pt", "Er", "Er", "Er", "Er", "Er", "Er", "Er", "Er", "Pt", "Pt", "Pt", "Pt", "Er", "Er", "Er", "Er", "Er", "Er", "Er", "Er"], "cartesian_positions_angstrom": [[-2.477, 7.067, -15.775], [-6.318, 4.485, -15.439], [1.721, 5.53, -15.43], [-2.131, 2.576, -15.274], [-3.686, 4.892, -14.489], [0.522, 2.826, -14.402], [-4.709, 7.645, -14.421], [-0.326, 9.963, -13.876], [2.376, 8.164, -13.295], [0.429, 5.71, -13.122], [-1.837, 7.605, -12.892], [-5.971, 3.784, -12.351], [-1.558, 4.013, -11.918], [-5.542, 7.82, -11.822], [-3.99, 10.091, -11.679], [0.214, 1.876, -11.662], [-3.78, 5.666, -11.617], [0.128, 9.321, -11.41], [1.076, 6.507, -10.463], [-1.968, 9.89, -10.05], [-1.816, 6.066, -9.921], [-1.966, 1.882, -9.908], [-5.982, 5.868, -9.749], [1.949, 4.149, -8.737], [-1.989, 3.999, -8.551], [-6.025, 3.846, -8.476], [-2.086, 8.021, -8.483], [2.074, 8.01, -8.402], [0.029, 4.005, -7.161], [-4.134, 8.041, -7.148], [-3.993, 3.99, -7.101], [-0.006, 8.056, -7.077], [-7.991, 4.012, -6.995], [-4.015, 2.017, -5.654], [-4.026, 6.025, -5.709], [-4.024, 10.0, -5.658], [0.02, 2.042, -5.668], [0.003, 6.009, -5.7], [2.005, 6.015, -4.253], [-2.005, 2.005, -4.253], [-2.005, 6.015, -4.253], [-2.005, 10.024, -4.253], [-6.015, 6.015, -4.253], [2.005, 8.019, -2.835], [-2.005, 4.01, -2.835], [-2.005, 8.019, -2.835], [-6.015, 4.01, -2.835], [2.005, 4.01, -2.835], [-4.01, 8.019, -1.418], [4.01, 8.019, -1.418], [0.0, 4.01, -1.418], [0.0, 8.019, -1.418], [-4.01, 4.01, -1.418], [-4.01, 10.024, 0.0], [0.0, 2.005, 0.0], [0.0, 6.015, 0.0], [-4.01, 2.005, 0.0], [-4.01, 6.015, 0.0], [-2.005, 6.015, 1.418], [-2.005, 10.024, 1.418], [-6.015, 6.015, 1.418], [2.005, 6.015, 1.418], [-2.005, 2.005, 1.418], [-2.005, 8.019, 2.835], [-6.015, 4.01, 2.835], [2.005, 4.01, 2.835], [2.005, 8.019, 2.835], [-2.005, 4.01, 2.835], [0.0, 4.01, 4.253], [0.0, 8.019, 4.253], [-4.01, 4.01, 4.253], [-4.01, 8.019, 4.253], [0.0, 0.0, 4.253], [0.07, 6.001, 5.658], [-4.055, 2.015, 5.659], [-4.034, 6.003, 5.691], [-4.01, 10.053, 5.683], [-0.004, 2.012, 5.692], [-1.951, 5.98, 7.004], [-2.052, 2.007, 7.053], [-2.035, 10.008, 7.133], [2.05, 6.12, 7.16], [-6.041, 6.01, 7.182], [-1.932, 7.933, 8.405], [-2.114, 4.018, 8.49], [-5.926, 8.086, 8.582], [1.808, 8.15, 8.575], [-5.979, 3.967, 8.684], [-0.055, 4.034, 9.767], [-3.838, 7.228, 9.776], [-0.141, 0.329, 9.854], [-3.948, 4.507, 10.182], [-0.332, 8.484, 10.636], [0.489, 2.226, 11.361], [-0.297, 5.894, 11.385], [-3.046, 8.705, 11.669], [2.576, 7.359, 11.842], [2.142, 4.456, 12.093], [-6.146, 3.937, 12.462], [-2.777, 5.882, 12.596], [-1.858, 2.092, 12.938], [-0.503, 9.857, 13.828], [0.361, 6.936, 14.08], [3.368, 7.575, 14.163], [-5.018, 6.198, 14.256], [-3.268, 8.809, 14.429], [-1.007, 4.327, 14.518], [1.942, 4.734, 15.23], [-6.429, 3.23, 15.531], [-2.158, 6.555, 15.67], [-2.336, 1.087, 15.643], [0.445, 1.974, 15.7], [-3.539, 3.843, 15.967], [2.889, 6.831, 16.873], [-0.967, 8.788, 16.931], [-0.203, 5.021, 17.238], [-4.645, 7.094, 17.139], [-1.977, 1.759, 18.378], [-6.221, 3.811, 18.257], [0.677, 7.244, 18.998], [-3.173, 9.395, 19.362], [0.779, 2.454, 18.635], [-3.466, 4.149, 18.906], [2.114, 4.89, 19.685], [-2.149, 6.751, 19.336], [3.37, 7.853, 20.811], [-0.471, 10.038, 20.555], [-1.003, 3.762, 20.947], [-5.228, 5.75, 20.688], [0.241, 6.828, 21.845], [-3.35, 8.892, 22.32]]}}, {"contact_face": "(001)", "contact_strains_percent": [3.1, -5.9], "area_angstrom2": 96.5, "formula": "As56Er48Ga48Pt24", "electron_barrier_eV": 0.3, "hole_barrier_eV": 0.93, "interface_energy_J_per_m2": -1.16, "rough_electron_barriers_at_the_semiconductors_upper_and_lower_faces_from_the_field_in_its_middle_eV": [0.03, 0.56], "k_mesh": [4, 2, 1], "largest_force_eV_per_angstrom": 0.06, "relaxation_settled": true, "thickest_mixed_layer_angstrom": 5.4, "contact_atoms": 72, "contact_atoms_over_3.6_angstrom_from_the_semiconductors": 35, "structure_from_the_learned_potential": {"lattice_angstrom": [[8.019, 0.0, 0.0], [0.0, 12.029, 0.0], [0.105, -1.108, 42.76]], "species": ["Pt", "Er", "Pt", "Pt", "Er", "Pt", "Er", "Er", "Er", "Er", "As", "Pt", "Pt", "Er", "As", "Er", "Er", "As", "As", "As", "As", "Er", "As", "Er", "Er", "Ga", "Ga", "Ga", "Ga", "Ga", "Ga", "As", "As", "As", "As", "As", "As", "Ga", "Ga", "Ga", "Ga", "Ga", "Ga", "As", "As", "As", "As", "As", "As", "Ga", "Ga", "Ga", "Ga", "Ga", "Ga", "As", "As", "As", "As", "As", "As", "Ga", "Ga", "Ga", "Ga", "Ga", "Ga", "As", "As", "As", "As", "As", "As", "Ga", "Ga", "Ga", "Ga", "Ga", "Ga", "As", "As", "As", "As", "As", "As", "Ga", "Ga", "Ga", "Ga", "Ga", "Ga", "As", "As", "As", "As", "As", "As", "Ga", "Ga", "Ga", "Ga", "Ga", "Ga", "As", "As", "As", "As", "As", "As", "Ga", "Ga", "Ga", "Ga", "Ga", "Ga", "Er", "Er", "Er", "Er", "As", "Er", "As", "As", "As", "As", "As", "Er", "Pt", "Er", "Er", "Pt", "Er", "Er", "Er", "Er", "Pt", "Pt", "Pt", "As", "Pt", "Er", "Er", "Er", "Pt", "Pt", "Pt", "Er", "Er", "Er", "Er", "Er", "Er", "Pt", "Pt", "Pt", "Er", "Er", "Er", "Er", "Er", "Er", "Pt", "Pt", "Pt", "Er", "Er", "Er", "Er", "Er", "Er", "Pt", "Pt", "Pt", "Er", "Er", "Er"], "cartesian_positions_angstrom": [[5.534, 5.602, -17.231], [3.212, 10.1, -16.132], [4.069, 0.924, -16.114], [5.198, 8.15, -15.684], [6.17, 3.101, -15.706], [0.888, 4.044, -15.593], [3.095, 6.1, -15.552], [1.325, 1.194, -15.49], [7.32, 9.961, -14.942], [7.225, 6.351, -14.958], [3.421, 3.289, -14.764], [6.748, 0.597, -14.666], [1.396, 8.161, -14.736], [4.259, 0.319, -13.182], [2.062, 10.406, -13.459], [4.366, 8.277, -12.99], [0.52, 4.018, -12.737], [2.321, 6.282, -12.485], [6.337, 2.177, -12.392], [6.152, 10.254, -12.217], [6.438, 6.195, -12.161], [4.342, 4.179, -12.153], [2.38, 2.049, -11.932], [0.308, 0.111, -11.934], [0.411, 8.331, -11.803], [2.812, 6.034, -9.95], [6.837, 2.014, -9.853], [5.438, 6.029, -9.848], [6.761, 10.054, -9.78], [1.386, 1.994, -9.678], [1.502, 10.128, -9.834], [2.005, 8.004, -8.612], [1.995, 4.079, -8.577], [6.058, 0.026, -8.571], [6.036, 3.984, -8.581], [6.01, 8.034, -8.562], [1.983, -0.01, -8.405], [4.006, 3.949, -7.134], [0.009, 4.082, -7.097], [4.008, 8.055, -7.104], [-0.007, 7.952, -7.109], [4.056, 12.021, -7.096], [7.978, 12.019, -7.008], [4.015, 1.989, -5.68], [4.013, 5.998, -5.728], [4.013, 10.029, -5.677], [8.02, 2.043, -5.682], [8.018, 6.019, -5.646], [8.014, 9.977, -5.679], [6.015, 10.024, -4.253], [6.015, 2.005, -4.253], [6.015, 6.015, -4.253], [2.005, 10.024, -4.253], [2.005, 2.005, -4.253], [2.005, 6.015, -4.253], [6.015, 0.0, -2.835], [6.015, 4.01, -2.835], [6.015, 8.019, -2.835], [2.005, 12.029, -2.835], [2.005, 4.01, -2.835], [2.005, 8.019, -2.835], [0.0, 8.019, -1.418], [0.0, 0.0, -1.418], [0.0, 4.01, -1.418], [4.01, 8.019, -1.418], [4.01, 0.0, -1.418], [4.01, 4.01, -1.418], [0.0, 10.024, 0.0], [0.0, 2.005, 0.0], [0.0, 6.015, 0.0], [4.01, 10.024, 0.0], [4.01, 2.005, 0.0], [4.01, 6.015, 0.0], [2.005, 6.015, 1.418], [2.005, 10.024, 1.418], [2.005, 2.005, 1.418], [6.015, 6.015, 1.418], [6.015, 10.024, 1.418], [6.015, 2.005, 1.418], [2.005, 8.019, 2.835], [2.005, 12.029, 2.835], [2.005, 4.01, 2.835], [6.015, 8.019, 2.835], [6.015, 12.029, 2.835], [6.015, 4.01, 2.835], [4.01, 4.01, 4.253], [4.01, 8.019, 4.253], [4.01, 0.0, 4.253], [8.019, 4.01, 4.253], [8.019, 8.019, 4.253], [8.019, 0.0, 4.253], [4.003, 6.018, 5.695], [4.029, 10.0, 5.661], [4.018, 2.015, 5.718], [7.993, 6.026, 5.7], [8.013, 10.014, 5.716], [8.021, 2.015, 5.669], [1.989, 5.991, 7.068], [2.05, 10.028, 7.055], [5.981, 10.005, 7.113], [1.971, 2.048, 7.088], [5.992, 6.036, 7.111], [6.058, 2.057, 7.104], [2.088, 0.005, 8.494], [6.042, 12.021, 8.543], [2.009, 7.991, 8.586], [6.054, 4.07, 8.614], [1.946, 4.062, 8.638], [5.918, 8.016, 8.712], [0.115, 11.355, 9.684], [0.036, 8.768, 9.819], [4.051, 0.714, 9.831], [4.044, 3.291, 9.764], [3.832, 9.029, 9.942], [7.954, 3.202, 9.994], [2.118, 6.186, 11.033], [6.084, 6.233, 11.31], [5.976, 10.248, 11.446], [2.193, 10.278, 12.459], [0.095, 0.129, 12.013], [2.038, 2.255, 11.908], [4.094, 4.313, 12.059], [4.196, 0.265, 12.286], [0.21, 4.588, 12.369], [8.038, 8.198, 12.336], [4.078, 7.995, 12.44], [6.295, 2.287, 12.499], [6.145, 4.82, 14.126], [1.966, 7.469, 14.504], [7.512, 11.38, 14.678], [1.778, 1.326, 14.548], [6.138, 7.806, 14.818], [0.538, 3.861, 15.197], [4.167, 11.886, 15.213], [3.855, 3.342, 14.888], [6.343, 2.019, 15.389], [1.912, 10.294, 15.505], [4.089, 6.122, 15.754], [0.286, 6.579, 16.613], [5.89, 10.199, 16.665], [3.557, 8.664, 17.276], [6.071, 4.712, 17.232], [1.153, 0.826, 17.21], [6.049, 7.561, 18.104], [0.622, 3.558, 18.239], [3.529, 11.614, 18.204], [2.743, 5.346, 18.03], [5.815, 1.173, 18.026], [0.293, 9.301, 17.744], [5.49, 10.015, 19.636], [7.956, 6.204, 19.686], [2.786, 2.16, 19.677], [2.193, 7.815, 19.873], [4.935, 3.834, 19.74], [7.59, 11.896, 19.907], [4.787, 6.7, 20.488], [7.524, 2.746, 20.612], [2.135, 10.731, 20.416], [2.018, 4.789, 21.865], [5.006, 0.577, 21.654], [7.55, 8.79, 21.999], [4.971, 9.722, 22.585], [7.439, 5.794, 22.527], [2.372, 1.851, 22.466], [2.702, 8.141, 22.696], [5.189, 4.013, 22.651], [8.179, 0.217, 22.8], [5.573, 7.184, 24.268], [0.093, 3.432, 24.445], [3.131, 11.31, 24.05], [3.236, 5.605, 24.188], [5.993, 1.532, 24.112], [0.907, 9.644, 24.392], [6.352, 10.784, 25.18], [0.844, 6.831, 25.141], [3.385, 2.482, 25.059]]}, "structure_relaxed_in_r2scan": {"lattice_angstrom": [[8.019, 0.0, 0.0], [0.0, 12.029, 0.0], [-0.032, -1.085, 42.181]], "species": ["Pt", "Er", "Pt", "Pt", "Er", "Pt", "Er", "Er", "Er", "Er", "As", "Pt", "Pt", "Er", "As", "Er", "Er", "As", "As", "As", "As", "Er", "As", "Er", "Er", "Ga", "Ga", "Ga", "Ga", "Ga", "Ga", "As", "As", "As", "As", "As", "As", "Ga", "Ga", "Ga", "Ga", "Ga", "Ga", "As", "As", "As", "As", "As", "As", "Ga", "Ga", "Ga", "Ga", "Ga", "Ga", "As", "As", "As", "As", "As", "As", "Ga", "Ga", "Ga", "Ga", "Ga", "Ga", "As", "As", "As", "As", "As", "As", "Ga", "Ga", "Ga", "Ga", "Ga", "Ga", "As", "As", "As", "As", "As", "As", "Ga", "Ga", "Ga", "Ga", "Ga", "Ga", "As", "As", "As", "As", "As", "As", "Ga", "Ga", "Ga", "Ga", "Ga", "Ga", "As", "As", "As", "As", "As", "As", "Ga", "Ga", "Ga", "Ga", "Ga", "Ga", "Er", "Er", "Er", "Er", "As", "Er", "As", "As", "As", "As", "As", "Er", "Pt", "Er", "Er", "Pt", "Er", "Er", "Er", "Er", "Pt", "Pt", "Pt", "As", "Pt", "Er", "Er", "Er", "Pt", "Pt", "Pt", "Er", "Er", "Er", "Er", "Er", "Er", "Pt", "Pt", "Pt", "Er", "Er", "Er", "Er", "Er", "Er", "Pt", "Pt", "Pt", "Er", "Er", "Er", "Er", "Er", "Er", "Pt", "Pt", "Pt", "Er", "Er", "Er"], "cartesian_positions_angstrom": [[5.641, 5.6, -17.062], [3.21, 10.126, -16.068], [4.026, 0.996, -15.999], [5.212, 8.143, -15.598], [6.179, 3.102, -15.531], [0.925, 4.017, -15.411], [3.143, 6.065, -15.473], [1.237, 1.186, -15.544], [7.389, 9.952, -15.007], [7.294, 6.363, -14.875], [3.414, 3.296, -14.72], [6.745, 0.552, -14.576], [1.469, 8.148, -14.702], [4.202, 0.388, -13.179], [2.023, 10.514, -13.517], [4.353, 8.343, -13.031], [0.488, 4.043, -12.631], [2.308, 6.324, -12.408], [6.297, 2.226, -12.321], [6.138, 10.326, -12.3], [6.402, 6.238, -12.149], [4.3, 4.206, -12.154], [2.354, 2.087, -11.87], [0.28, 0.159, -12.019], [0.418, 8.434, -11.926], [2.823, 6.07, -9.894], [6.844, 2.033, -9.804], [5.434, 6.053, -9.822], [6.858, 10.065, -9.826], [1.382, 1.982, -9.637], [1.666, 10.102, -9.97], [2.005, 8.027, -8.571], [1.996, 4.083, -8.538], [6.07, 0.011, -8.57], [6.042, 4.013, -8.546], [5.998, 8.078, -8.558], [1.982, -0.043, -8.416], [4.012, 3.954, -7.115], [0.009, 4.095, -7.081], [4.0, 8.079, -7.099], [-0.005, 7.939, -7.132], [4.051, 12.023, -7.126], [7.996, 12.011, -7.018], [4.016, 1.982, -5.672], [4.014, 6.014, -5.709], [4.016, 10.049, -5.66], [8.02, 2.039, -5.672], [8.012, 6.028, -5.625], [8.015, 9.969, -5.673], [6.015, 10.024, -4.253], [6.015, 2.005, -4.253], [6.015, 6.015, -4.253], [2.005, 10.024, -4.253], [2.005, 2.005, -4.253], [2.005, 6.015, -4.253], [6.015, 0.0, -2.835], [6.015, 4.01, -2.835], [6.015, 8.019, -2.835], [2.005, 12.029, -2.835], [2.005, 4.01, -2.835], [2.005, 8.019, -2.835], [0.0, 8.019, -1.418], [0.0, 0.0, -1.418], [0.0, 4.01, -1.418], [4.01, 8.019, -1.418], [4.01, 0.0, -1.418], [4.01, 4.01, -1.418], [0.0, 10.024, 0.0], [0.0, 2.005, 0.0], [0.0, 6.015, 0.0], [4.01, 10.024, 0.0], [4.01, 2.005, 0.0], [4.01, 6.015, 0.0], [2.005, 6.015, 1.418], [2.005, 10.024, 1.418], [2.005, 2.005, 1.418], [6.015, 6.015, 1.418], [6.015, 10.024, 1.418], [6.015, 2.005, 1.418], [2.005, 8.019, 2.835], [2.005, 12.029, 2.835], [2.005, 4.01, 2.835], [6.015, 8.019, 2.835], [6.015, 12.029, 2.835], [6.015, 4.01, 2.835], [4.01, 4.01, 4.253], [4.01, 8.019, 4.253], [4.01, 0.0, 4.253], [8.019, 4.01, 4.253], [8.019, 8.019, 4.253], [8.019, 0.0, 4.253], [4.019, 6.024, 5.683], [4.026, 9.996, 5.658], [4.011, 2.013, 5.696], [8.002, 6.025, 5.685], [8.006, 10.006, 5.713], [8.038, 2.012, 5.643], [2.001, 6.011, 7.081], [2.045, 10.012, 7.071], [5.973, 9.954, 7.137], [1.976, 2.042, 7.097], [6.01, 6.034, 7.136], [6.066, 2.037, 7.059], [2.052, -0.002, 8.494], [6.007, 12.028, 8.474], [2.04, 7.997, 8.636], [6.077, 4.018, 8.555], [1.954, 4.067, 8.603], [5.931, 7.972, 8.732], [0.027, 11.41, 9.686], [0.021, 8.841, 9.793], [4.044, 0.739, 9.781], [4.05, 3.279, 9.711], [3.902, 9.105, 9.951], [7.985, 3.129, 9.926], [2.141, 6.177, 11.094], [6.078, 6.229, 11.499], [5.977, 10.202, 11.667], [2.162, 10.319, 12.514], [0.081, 0.163, 11.999], [2.045, 2.262, 11.95], [4.085, 4.272, 12.015], [4.19, 0.266, 12.196], [0.218, 4.515, 12.25], [8.072, 8.192, 12.319], [4.043, 8.001, 12.428], [6.286, 2.301, 12.558], [6.142, 4.824, 14.113], [1.978, 7.594, 14.526], [7.54, 11.399, 14.67], [1.814, 1.4, 14.536], [6.151, 7.868, 14.777], [0.578, 3.924, 15.098], [4.175, 11.924, 15.095], [3.886, 3.331, 14.939], [6.431, 2.045, 15.329], [1.937, 10.367, 15.452], [4.081, 6.186, 15.644], [0.28, 6.652, 16.524], [5.897, 10.242, 16.542], [3.61, 8.745, 17.155], [6.094, 4.826, 17.098], [1.106, 0.877, 17.127], [6.133, 7.661, 17.993], [0.649, 3.642, 18.066], [3.559, 11.714, 18.009], [2.764, 5.443, 17.882], [5.832, 1.236, 17.893], [0.334, 9.401, 17.704], [5.485, 10.132, 19.426], [8.007, 6.202, 19.508], [2.879, 2.283, 19.356], [2.195, 7.89, 19.613], [4.998, 3.904, 19.505], [7.624, 11.885, 19.626], [4.802, 6.785, 20.237], [7.632, 2.678, 20.385], [2.155, 10.862, 20.194], [2.043, 4.741, 21.63], [4.926, 0.692, 21.443], [7.51, 8.828, 21.652], [4.903, 9.71, 22.26], [7.459, 5.86, 22.227], [2.187, 1.764, 22.046], [2.632, 8.153, 22.366], [5.269, 4.109, 22.303], [8.042, 0.156, 22.545], [5.528, 7.257, 23.879], [0.043, 3.433, 24.106], [2.999, 11.296, 23.636], [3.243, 5.66, 23.822], [5.946, 1.629, 23.77], [0.777, 9.695, 24.022], [6.127, 10.828, 24.761], [0.802, 6.825, 24.66], [3.326, 2.52, 24.52]]}}, {"contact_face": "(110)", "contact_strains_percent": [5.9, 3.5], "area_angstrom2": 80.4, "formula": "As48Er33Ga40Pt14", "electron_barrier_eV": 0.26, "hole_barrier_eV": 0.96, "interface_energy_J_per_m2": -0.88, "k_mesh": [4, 4, 1], "largest_force_eV_per_angstrom": 0.082, "relaxation_settled": true, "thickest_mixed_layer_angstrom": 5.1, "contact_atoms": 47, "contact_atoms_over_3.6_angstrom_from_the_semiconductors": 17, "structure_from_the_learned_potential": {"lattice_angstrom": [[4.01, 8.019, 0.0], [-8.019, 4.01, 0.0], [5.204, 2.67, 39.977]], "species": ["Er", "Er", "Er", "Pt", "Er", "Pt", "As", "As", "Er", "As", "As", "Er", "Er", "Er", "Er", "As", "As", "Ga", "Ga", "Ga", "Ga", "Ga", "As", "As", "As", "As", "As", "Ga", "Ga", "Ga", "Ga", "Ga", "As", "As", "As", "As", "As", "Ga", "Ga", "Ga", "Ga", "Ga", "As", "As", "As", "As", "As", "Ga", "Ga", "Ga", "Ga", "Ga", "As", "As", "As", "As", "As", "Ga", "Ga", "Ga", "Ga", "Ga", "As", "As", "As", "As", "As", "Ga", "Ga", "Ga", "Ga", "Ga", "As", "As", "As", "As", "As", "Ga", "Ga", "Ga", "Ga", "Ga", "As", "As", "As", "As", "As", "Ga", "Ga", "Ga", "Ga", "Er", "Ga", "As", "Er", "As", "As", "As", "Er", "Er", "Er", "As", "Er", "As", "Pt", "Pt", "Er", "As", "Er", "Pt", "Pt", "Er", "Er", "Er", "Er", "Pt", "Pt", "Er", "Er", "Er", "Er", "Pt", "Pt", "Er", "Er", "Er", "Er", "Pt", "Pt", "Er", "Er", "Er", "Er", "Pt", "Pt"], "cartesian_positions_angstrom": [[2.569, 6.598, -15.669], [-1.837, 9.51, -15.399], [0.829, 3.76, -14.929], [-0.74, 1.136, -14.646], [-2.482, 6.108, -14.493], [-4.309, 8.323, -14.526], [-2.027, 3.361, -14.559], [0.406, 6.353, -13.677], [-4.876, 3.976, -12.914], [-6.967, 5.972, -12.515], [-2.954, 9.943, -12.437], [2.799, 7.876, -12.246], [-1.135, 3.836, -11.823], [-5.022, 7.997, -11.717], [-1.024, 7.834, -11.726], [-3.144, 5.898, -11.627], [-3.259, 1.959, -11.433], [1.329, 6.096, -10.222], [-1.727, 10.153, -10.101], [0.919, 1.998, -9.951], [-1.36, 5.914, -9.618], [-1.618, 1.914, -9.525], [1.906, 4.02, -8.767], [-6.1, 4.074, -8.683], [-1.962, 8.085, -8.587], [1.959, 7.844, -8.44], [-2.01, 3.995, -8.318], [-4.088, 8.02, -7.228], [-4.012, 11.91, -7.089], [-4.147, 4.084, -7.102], [-0.022, 8.076, -7.04], [0.058, 3.998, -7.022], [-4.029, 2.068, -5.682], [-4.03, 6.071, -5.718], [-4.007, 9.947, -5.686], [0.026, 1.941, -5.694], [0.009, 6.032, -5.666], [2.005, 6.015, -4.253], [-2.005, 2.005, -4.253], [-2.005, 6.015, -4.253], [-2.005, 10.024, -4.253], [-6.015, 6.015, -4.253], [2.005, 8.019, -2.835], [-2.005, 4.01, -2.835], [-2.005, 8.019, -2.835], [-6.015, 4.01, -2.835], [2.005, 4.01, -2.835], [-4.01, 8.019, -1.418], [4.01, 8.019, -1.418], [0.0, 4.01, -1.418], [0.0, 8.019, -1.418], [-4.01, 4.01, -1.418], [-4.01, 10.024, 0.0], [0.0, 2.005, 0.0], [0.0, 6.015, 0.0], [-4.01, 2.005, 0.0], [-4.01, 6.015, 0.0], [-2.005, 6.015, 1.418], [-2.005, 10.024, 1.418], [-6.015, 6.015, 1.418], [2.005, 6.015, 1.418], [-2.005, 2.005, 1.418], [-2.005, 8.019, 2.835], [-6.015, 4.01, 2.835], [2.005, 4.01, 2.835], [2.005, 8.019, 2.835], [-2.005, 4.01, 2.835], [0.0, 4.01, 4.253], [0.0, 8.019, 4.253], [-4.01, 4.01, 4.253], [-4.01, 8.019, 4.253], [0.0, 0.0, 4.253], [-0.084, 6.009, 5.688], [-3.94, 2.001, 5.686], [-3.972, 6.021, 5.684], [-4.036, 10.014, 5.662], [-0.006, 2.02, 5.709], [-5.979, 6.078, 7.035], [-1.984, 9.881, 6.977], [1.929, 6.062, 7.024], [-2.046, 5.994, 7.208], [-1.955, 2.037, 7.203], [-5.974, 3.874, 8.379], [1.985, 7.98, 8.538], [1.943, 4.139, 8.586], [-2.059, 8.052, 8.644], [-1.975, 4.042, 8.744], [-3.993, 11.578, 9.856], [-4.038, 8.961, 9.902], [0.007, 8.604, 9.88], [-3.999, 3.116, 9.875], [-5.559, 5.904, 10.256], [0.005, 4.172, 10.435], [-0.004, 1.629, 11.269], [-2.317, 5.686, 12.104], [-4.479, 7.75, 12.113], [-0.285, 7.678, 12.271], [-4.578, 3.886, 12.262], [-2.494, 9.79, 12.768], [1.604, 5.584, 13.137], [-2.401, 1.747, 12.643], [-0.849, 3.934, 13.792], [-6.62, 5.806, 13.855], [-4.407, 11.54, 14.18], [-3.708, 6.877, 14.498], [-0.285, 9.389, 14.647], [-1.106, 6.746, 15.329], [1.775, 4.033, 15.605], [-3.434, 4.076, 15.356], [-0.76, 3.512, 16.391], [3.069, 6.138, 16.35], [-2.179, 10.221, 16.463], [1.985, 8.861, 16.408], [-4.145, 7.154, 17.293], [0.843, 5.506, 17.924], [-1.451, 7.381, 18.142], [-4.926, 4.216, 18.076], [0.755, 1.916, 18.233], [-2.193, 4.353, 18.784], [-4.121, 10.498, 19.184], [-0.306, 9.583, 19.44], [2.514, 8.804, 20.053], [2.119, 4.172, 20.1], [-3.012, 7.477, 20.521], [0.632, 6.56, 21.13], [-5.3, 4.68, 20.984], [-0.218, 2.991, 21.345], [-2.491, 4.938, 21.976], [-1.897, 9.822, 21.917], [3.737, 7.559, 22.444], [-3.19, 2.0, 22.727], [-5.372, 8.23, 23.097], [-1.552, 7.334, 23.52], [1.089, 6.565, 23.998], [0.865, 1.824, 23.696]]}, "structure_relaxed_in_r2scan": {"lattice_angstrom": [[4.01, 8.019, 0.0], [-8.019, 4.01, 0.0], [5.89, 2.948, 39.351]], "species": ["Er", "Er", "Er", "Pt", "Er", "Pt", "As", "As", "Er", "As", "As", "Er", "Er", "Er", "Er", "As", "As", "Ga", "Ga", "Ga", "Ga", "Ga", "As", "As", "As", "As", "As", "Ga", "Ga", "Ga", "Ga", "Ga", "As", "As", "As", "As", "As", "Ga", "Ga", "Ga", "Ga", "Ga", "As", "As", "As", "As", "As", "Ga", "Ga", "Ga", "Ga", "Ga", "As", "As", "As", "As", "As", "Ga", "Ga", "Ga", "Ga", "Ga", "As", "As", "As", "As", "As", "Ga", "Ga", "Ga", "Ga", "Ga", "As", "As", "As", "As", "As", "Ga", "Ga", "Ga", "Ga", "Ga", "As", "As", "As", "As", "As", "Ga", "Ga", "Ga", "Ga", "Er", "Ga", "As", "Er", "As", "As", "As", "Er", "Er", "Er", "As", "Er", "As", "Pt", "Pt", "Er", "As", "Er", "Pt", "Pt", "Er", "Er", "Er", "Er", "Pt", "Pt", "Er", "Er", "Er", "Er", "Pt", "Pt", "Er", "Er", "Er", "Er", "Pt", "Pt", "Er", "Er", "Er", "Er", "Pt", "Pt"], "cartesian_positions_angstrom": [[2.22, 6.566, -15.263], [-2.228, 9.444, -15.079], [0.608, 3.631, -15.016], [-1.059, 1.114, -14.319], [-2.764, 6.082, -14.454], [-4.618, 8.065, -15.114], [-2.189, 3.396, -14.461], [0.587, 5.783, -13.13], [-4.889, 3.887, -12.835], [-7.014, 5.839, -12.477], [-2.911, 9.925, -12.175], [2.889, 7.81, -11.912], [-1.188, 3.771, -11.851], [-5.07, 7.969, -12.289], [-0.962, 7.702, -11.899], [-3.176, 5.901, -11.62], [-3.342, 1.884, -11.312], [1.316, 6.009, -10.17], [-1.616, 10.075, -9.986], [0.958, 2.022, -9.936], [-1.405, 5.917, -9.67], [-1.564, 1.909, -9.47], [1.872, 4.015, -8.684], [-6.068, 4.069, -8.648], [-1.945, 8.05, -8.545], [2.022, 7.825, -8.404], [-1.999, 4.003, -8.31], [-4.083, 8.019, -7.235], [-3.973, 11.919, -7.064], [-4.116, 4.094, -7.098], [0.009, 8.07, -7.041], [0.059, 3.997, -6.991], [-4.028, 2.07, -5.673], [-4.028, 6.076, -5.696], [-4.004, 9.942, -5.67], [0.021, 1.942, -5.662], [0.007, 6.038, -5.644], [2.005, 6.015, -4.253], [-2.005, 2.005, -4.253], [-2.005, 6.015, -4.253], [-2.005, 10.024, -4.253], [-6.015, 6.015, -4.253], [2.005, 8.019, -2.835], [-2.005, 4.01, -2.835], [-2.005, 8.019, -2.835], [-6.015, 4.01, -2.835], [2.005, 4.01, -2.835], [-4.01, 8.019, -1.418], [4.01, 8.019, -1.418], [0.0, 4.01, -1.418], [0.0, 8.019, -1.418], [-4.01, 4.01, -1.418], [-4.01, 10.024, 0.0], [0.0, 2.005, 0.0], [0.0, 6.015, 0.0], [-4.01, 2.005, 0.0], [-4.01, 6.015, 0.0], [-2.005, 6.015, 1.418], [-2.005, 10.024, 1.418], [-6.015, 6.015, 1.418], [2.005, 6.015, 1.418], [-2.005, 2.005, 1.418], [-2.005, 8.019, 2.835], [-6.015, 4.01, 2.835], [2.005, 4.01, 2.835], [2.005, 8.019, 2.835], [-2.005, 4.01, 2.835], [0.0, 4.01, 4.253], [0.0, 8.019, 4.253], [-4.01, 4.01, 4.253], [-4.01, 8.019, 4.253], [0.0, 0.0, 4.253], [-0.087, 6.007, 5.68], [-3.956, 2.005, 5.647], [-3.98, 6.021, 5.675], [-4.042, 10.015, 5.668], [0.018, 2.016, 5.679], [-5.977, 6.064, 7.061], [-1.973, 9.913, 6.984], [1.918, 6.039, 7.04], [-2.058, 5.999, 7.214], [-1.96, 2.042, 7.123], [-5.96, 3.916, 8.397], [1.978, 8.011, 8.458], [1.961, 4.08, 8.587], [-2.033, 8.07, 8.6], [-1.976, 3.993, 8.648], [-4.024, 11.612, 9.802], [-4.008, 9.013, 9.87], [0.044, 8.619, 9.862], [-3.979, 3.111, 9.905], [-5.506, 5.875, 10.317], [-0.022, 4.103, 10.323], [-0.031, 1.636, 11.254], [-2.021, 5.68, 12.162], [-4.18, 7.707, 12.018], [0.076, 7.653, 12.194], [-4.387, 3.841, 12.318], [-1.949, 9.493, 13.214], [1.944, 5.467, 13.135], [-2.194, 1.607, 13.201], [-0.52, 3.984, 13.817], [-6.452, 5.735, 13.699], [-4.237, 11.538, 14.016], [-3.225, 7.052, 14.447], [0.077, 9.658, 15.657], [-0.604, 7.016, 15.269], [2.391, 3.733, 15.409], [-2.992, 4.28, 15.36], [-0.327, 3.309, 16.299], [3.31, 6.054, 16.135], [-2.197, 11.058, 16.246], [2.551, 8.77, 16.72], [-3.591, 7.209, 17.223], [1.26, 5.175, 17.644], [-0.962, 6.835, 18.167], [-4.396, 4.3, 17.955], [1.332, 1.943, 18.291], [-1.758, 4.138, 18.695], [-3.89, 10.367, 19.033], [-0.262, 9.435, 18.771], [2.873, 8.795, 19.761], [2.429, 4.138, 19.957], [-2.78, 7.264, 20.383], [0.795, 6.381, 20.733], [-4.816, 4.369, 20.858], [0.181, 2.878, 21.272], [-2.04, 4.861, 21.904], [-1.638, 9.674, 21.427], [4.097, 7.502, 22.086], [-2.88, 1.548, 21.91], [-5.13, 8.359, 22.904], [-1.239, 7.397, 23.232], [1.444, 6.816, 23.534], [1.314, 1.985, 23.548]]}}], "notes_on_the_results": {"notes": ["in cells 1, 2 and 3 the two interfaces together are rich in the semiconductor's anions, as the search could choose among a face's endings and add atoms; a real contact with fewer to draw on could have another barrier", "at electron barriers under 0.23 eV the Fermi level is inside r²SCAN's own conduction band, whose electrons may hold the barrier up", "in all of its cells the two crystals have mixed, so the interface isn't abrupt: the barrier there is that of the mixed layer found, and not of the contact's own crystal and face, and the interface energy includes the heat of that reaction, as far as this thin cell and short search let it go", "the search could add or remove atoms at the chemical potentials given, as if from a reservoir, and the interface energy includes what that gained; had the two crystals been their only source, with pure elements left over, the same cells would give −0.37 J/m², or less if those elements reacted in turn", "the calculated gap is 0.2 to 0.4 eV narrower than the measured one"]}, "run_times": ["structure search with the learned potential PET-MAD, 3 runs (131 to 176 atoms): 405 to 613 s each on 16 vCPUs (Intel Xeon).", "r²SCAN relaxation in our DFT code, 2 runs (131 to 135 atoms): 342 to 825 s each on 16 vCPUs (AMD EPYC, Intel Xeon).", "r²SCAN single point in our DFT code (131 atoms): 334 s on 60 vCPUs (AMD EPYC).", "r²SCAN relaxation in our DFT code (176 atoms): 402 s on 60 vCPUs (AMD EPYC).", "r²SCAN single point in our DFT code, 2 runs (135 to 176 atoms): 163 to 205 s each on 60 vCPUs (AMD EPYC)."]}